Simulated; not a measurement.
{"formula": "HgCrO4", "space_group": "Cmcm", "property": "spin–orbit splittings at the band edges", "method": {"name": "r²SCAN with spin–orbit coupling", "program": "dft", "known_error": "In our tests on 11 semiconductors with no atom heavier than tellurium, r²SCAN's split-off energies were typically 5% under the measured ones (in Carrier and Wei, arXiv:cond-mat/0403409), while its gaps are usually too narrow, and its spin splittings have had only one test against measurement (Sakano et al., arXiv:1205.3005)."}, "notes": ["The bands, and so the gap, were made self-consistent with spin–orbit coupling, with no atom moved.", "The crystal has an inversion, which with time reversal keeps every level twofold, so no band's spins are split.", "Coordinates of k are in the reciprocal axes of the conventional cell.", "The remaining notes are on the crystal's structure and ground state.", "The gap in r²SCAN is typically 20 to 30% too narrow, by our tests."], "structure": {"cell": {"a": 5.734, "b": 8.803, "c": 7.135}, "sites": [["Hg", "4a", 0, 0, 0], ["Cr", "4c", 0, 0.3624, 0.25], ["O", "8f", 0, 0.2583, 0.0637], ["O", "8g", 0.2403, 0.4716, 0.25]], "relaxed_in": "r²SCAN", "starting_structure": "a calculated one from the Materials Project"}, "values": {"r²SCAN_gap_without_the_coupling_eV": 1.76, "r²SCAN_gap_with_the_coupling_eV": 1.72, "valence_top_at": "zone-boundary point k = (0, 1, 0)", "conduction_bottom_at": "zone-boundary point k = (0, 1, 0)", "valence_spin_splitting_meV": 0, "valence_spin_splitting_coefficient_α_eV_Å": 0, "conduction_spin_splitting_meV": 0, "conduction_spin_splitting_coefficient_α_eV_Å": 0}, "ground_state": {"method": "r²SCAN", "program": "dft", "energy_above_hull_meV_per_atom": 0, "magnetic_order": "none"}, "notes_on_the_results": {"notes": ["Without the coupling, neither edge is a threefold level that lies clear of the other bands, so no split-off energy is given."]}, "run_times": {"this_property": ["r²SCAN+SOC single point with band energies (12 atoms, 48 k-points, with a search for the band edges over many further k-points): 10 s on 16 vCPUs (AMD EPYC)."]}}